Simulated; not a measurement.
{"formula": "PbSe", "space_group": "Fm-3m", "property": "point defect", "of": {"defect": "F on Se's site"}, "method": {"name": "HSE06 supercell at one k-point, with the atoms relaxed from where r²SCAN+rVV10 left them after a search in PBEsol, and corrected for its size, with r²SCAN+rVV10's changes of energy in a larger supercell of 128 atoms", "program": "VASP 6.6.1, with our DFT code for the band gap and the permittivities, and pydefect 0.10.1 for the correction", "known_error": "Twenty donors' levels were 0.13 eV from measured ones on average, but the eight deeper than 0.1 eV were 0.3 off and the worst 1.2; those tests had no larger supercell and no relaxation in the hybrid."}, "notes": ["Charges from +1 to −1 were calculated, in a supercell of 54 atoms whose images lie 13.0 Å apart. There, at one mean-value k-point, away from Γ, VASP relaxed seven defect structures with PBEsol, and then, with r²SCAN+rVV10, the best at each charge that the defect held. A relaxation stops, often at its first step in the second functional, once it is predicted to gain under 4 meV more in the first or 8 meV in the second, and that gain is counted. One that runs out of steps may have up to 50 meV left. The size correction (after Kumagai and Oba) uses a static permittivity of over 200.", "A DX centre isn't ruled out, since the search has missed that deep state of charge −1 in other such donors. Only the nearest neighbours are listed, so longer bonds may be left out.", "A shallow level's depth isn't the hybrid's own, since the model takes its mass and permittivity from the study in r²SCAN.", "The remaining notes are on the crystal's structure and ground state.", "Without spin–orbit coupling, the gap in r²SCAN+rVV10 of a compound of Pb, Bi or Po can be far wider than the real one, as it is in PbTe and Bi₂Te₃.", "With spin–orbit coupling a gap in r²SCAN+rVV10 is usually too narrow, so it needn't be nearer the real one than the gap without."], "caution": "Some of these results are doubtful; see the notes after them.", "structure": {"cell": {"a": 6.14}, "sites": [["Pb", "4a", 0, 0, 0], ["Se", "4b", 0.5, 0.5, 0.5]], "relaxed_in": "r²SCAN+rVV10", "starting_structure": "a measured one from the Crystallography Open Database"}, "values": {"host_band_gap_eV": 0.72, "stable_charges": [1, 0], "further_charges_may_be_stable": true, "transition_levels": [{"charges": "+1/0", "above_valence_band_eV": 0.72, "below_conduction_band_eV": 0.0, "kind": "shallow donor"}]}, "ground_state": {"method": "r²SCAN+rVV10", "program": "our DFT code", "energy_above_hull_meV_per_atom": 0, "magnetic_order": "none"}, "notes_on_the_results": {"notes": ["VASP then relaxed the perfect cell and two of the defect's structures in HSE06, on the same lattice but without dispersion forces. The perfect cell's atoms hardly moved. The valence-band top is the perfect cell's highest level, moved by r²SCAN's step from its k-point to the true top, and the gap of 0.7 eV is HSE06's by our DFT code. Spin–orbit coupling is left out, and may narrow that gap by up to about 1 eV.", "With r²SCAN+rVV10, VASP also relaxed the states that are stable or nearly so in a larger supercell, of 128 atoms whose images lie 17.4 Å apart, and corrected them likewise. That changed their energies by −0.03 eV at +1. HSE06 wasn't run in that cell, and its energies at those charges are given the same changes.", "As the Fermi level rises through the gap, the defect's charge goes from +1 to 0. (+1/0) is shallow: no deeper state of its electron was found, and a hydrogen-like model with a calculated band mass of 0.17 free-electron masses binds it by under 0.01 eV. No negative state was found to be stable in the gap.", "Counting from the valence-band top, the study from r²SCAN+rVV10's energies, in the same gap, has (+1/0) shallow, under 0.01 eV from the conduction-band bottom by a hydrogen-like model.", "At a charge of +1, it has 3 Pb at 2.54 to 2.64 Å, where Se had 6 Pb at 3.07 Å, and lies 0.9 Å off the site.", "In HSE06 some of the charge is in a band at a charge of 0, so that state is left out.", "The defect's own relaxation in HSE06 gained 0.02 eV at +1.", "These further numbers aren't settled. A state at a charge of 0 isn't counted, since some of the charge is in a band. If it is counted, then by HSE06's own states, at +1 and 0, (+1/0) lies 0.22 eV inside the conduction band. The energy of so spread an electron depends on the cell. At its one k-point, the perfect crystal's lowest empty level lies 0.42 eV above the conduction-band bottom, and the electron gains up to 0.08 eV by exchange with itself.", "The remaining notes are on the crystal's structure and ground state.", "An estimate puts this formula's other structure higher. It rests on a stored DFT result in our DFT code's r²SCAN+rVV10."]}, "run_times": {"this_property": ["Our DFT code, r²SCAN single point, 2 runs (2 atoms): 3 s (6×6×6 k-mesh) and 5 s (9×9×9 k-mesh) on 4 vCPUs.", "Our DFT code, r²SCAN single point with band energies, 3 runs (2 atoms, 7×7×7 k-mesh): from 3 s (bands at 3 k-points) to 5 s (bands at 4 k-points) on 4 vCPUs, summing to 13 s.", "Our DFT code, HSE06 single point (2 atoms, 6×6×6 k-mesh): 5 s on 16 vCPUs (AMD EPYC).", "Our DFT code, r²SCAN DFPT Γ-point phonons, permittivity and Born charges with their ground state (2 atoms, 9×9×9 k-mesh, 9×9×9 k-mesh for the density and further k-points of its own for the field's response): 30 s on 4 vCPUs (Intel Xeon).", "Our DFT code, r²SCAN DFPT Γ-point phonons with their ground state (2 atoms, 14×14×14 k-mesh): 6 s on 16 vCPUs (AMD EPYC).", "pydefect, finite-size charge corrections, 8 runs: 2 s each on 4 vCPUs, summing to 16 s.", "Its runs, timed or not, include those on the perfect crystal, and the semilocal search for the defect's structures."]}}